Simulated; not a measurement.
{"formula": "BaMg2P2", "space_group": "P-3m1", "property": "point defect", "of": {"defect": "interstitial Mg"}, "method": {"name": "HSE06 supercell at one k-point, with the atoms held where r²SCAN+rVV10 left them after a search in PBEsol, and corrected for its size", "program": "VASP 6.6.1, with our DFT code for the band gap and the permittivities, and pydefect 0.10.1 for the correction", "known_error": "This sort of defect wasn't checked systematically, but donors' levels deeper than 0.1 eV were 0.3 eV from measured ones on average, and anion vacancies' 0.5 eV."}, "notes": ["Charges from +2 to 0 were calculated, in a supercell of 50 atoms whose images lie 10.7 Å apart. There, at one mean-value k-point, away from Γ, VASP relaxed six defect structures with PBEsol, and then, with r²SCAN+rVV10, the best at each charge that the defect held. A relaxation stops, often at its first step in the second functional, once it is predicted to gain under 4 meV more in the first or 8 meV in the second, and that gain is counted. One that runs out of steps may have up to 50 meV left. The size correction (after Kumagai and Oba) uses a static permittivity of 13.3 to 15.6 by axis.", "Only its likeliest places were calculated, so a lower one may have been missed. Only the nearest neighbours are listed, so longer bonds may be left out.", "A shallow level's depth isn't the hybrid's own, since the model takes its mass and permittivity from the study in r²SCAN.", "The remaining notes are on the crystal's structure and ground state.", "The gap in r²SCAN+rVV10 is typically 20 to 30% too narrow, by our tests."], "caution": "Some of these results are doubtful; see the notes after them.", "values": {"host_band_gap_eV": 1.79, "stable_charges": [2, 1, 0], "further_charges_may_be_stable": true, "transition_levels": [{"charges": "+2/+1", "above_valence_band_eV": 1.68, "below_conduction_band_eV": 0.11, "kind": "shallow donor"}, {"charges": "+1/0", "above_valence_band_eV": 1.76, "below_conduction_band_eV": 0.03, "kind": "shallow donor"}]}, "structure": {"cell": {"a": 4.354, "c": 7.581}, "sites": [["Ba", "1a", 0, 0, 0], ["Mg", "2d", "1/3", "2/3", 0.3772], ["P", "2d", "1/3", "2/3", 0.7231]], "relaxed_in": "r²SCAN+rVV10", "starting_structure": "a calculated one from the Materials Project"}, "ground_state": {"method": "r²SCAN+rVV10", "program": "our DFT code", "energy_above_hull_meV_per_atom": 0, "magnetic_order": "none"}, "notes_on_the_results": {"notes": ["VASP then ran HSE06 on two of the defect's structures and on the perfect cell, with the atoms held. Those are the states that were stable in r²SCAN or might become so, and the hybrid hasn't tested any other charge. The valence-band top is the perfect cell's highest level, moved by r²SCAN's step from its k-point to the true top, and the gap of 1.8 eV is HSE06's by our DFT code.", "As the Fermi level rises through the gap, the defect's charge goes from +2 to +1, then 0. (+2/+1) is shallow: no deeper state of its electron was found, and a hydrogen-like model with a calculated band mass of 0.41 free-electron masses binds it by roughly 0.11 eV. (+1/0) is shallow: no deeper state of its electron was found, and a hydrogen-like model with a calculated band mass of 0.41 free-electron masses binds it by roughly 0.028 eV. No negative state was found to be stable in the gap.", "Counting from the valence-band top, the study from r²SCAN+rVV10's energies, in the same gap, has (+2/+1) shallow, about 0.11 eV from the conduction-band bottom by a hydrogen-like model; (+1/0) shallow, about 0.028 eV from the conduction-band bottom by a hydrogen-like model.", "At a charge of +2, it has 6 Mg at 2.87 Å, 6 P at 2.89 Å and 2 Ba at 3.83 Å.", "In HSE06 some of the charge is in a band at a charge of +1, so that state is left out.", "No run was made at a negative charge, since the search stops where PBEsol shows no level of the defect's own for more electrons, so such a state isn't ruled out.", "These further numbers aren't settled. A state at a charge of +1 isn't counted, since some of the charge is in a band. If it is counted, then by HSE06's own states, at +2 and +1, (+2/+1) lies 0.16 eV below the conduction-band bottom. The energy of so spread an electron depends on the cell. At its one k-point, the perfect crystal's lowest empty level lies 0.43 eV above the conduction-band bottom, and the electron gains up to 0.11 eV by exchange with itself."]}, "run_times": {"this_property": ["Our DFT code, r²SCAN single point, 2 runs (5 atoms): 5 s (81 k-points) and 7 s (375 k-points) on 4 vCPUs (AMD EPYC).", "Our DFT code, r²SCAN single point with band energies, 4 runs (5 atoms): from 4 s (81 k-points, bands at 12 k-points) to 7 s (81 k-points, bands at 68 k-points) on 4 vCPUs (AMD EPYC), summing to 23 s.", "Our DFT code, HSE06 single point (5 atoms, 144 k-points): 18 s on 16 vCPUs (AMD EPYC).", "Our DFT code, r²SCAN DFPT Γ-point phonons, permittivity and Born charges with their ground state (5 atoms, 144 k-points, further k-points of its own for the field's response): 20 s on 16 vCPUs (AMD EPYC).", "pydefect, finite-size charge corrections, 7 runs: 2 to 3 s each on 4 vCPUs, summing to 15 s.", "Its runs, timed or not, include those on the perfect crystal, and the semilocal search for the defect's structures."]}}